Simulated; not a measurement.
{"series": "RhHF5* → RhF5* + H*, on the clean faces of conductors", "what_changes": "the face", "about": "These values are gathered from the members' own records, and the series may have further members that aren't given here. A pair of members is compared in the methods that have both. The methods disagree on it if two put it in opposite orders, each by more than any stated margin, and it's otherwise too close to tell if one is within that margin. Signs are counted likewise. A percentage is null where the mean size is within the margin. Agreement between methods doesn't show that they're right.", "quantities": [{"quantity": "the reaction's energy, in eV", "methods_and_checks": ["Plane-wave PAW DFT. rev-vdW-DF2 made the structures and vibrations, from starts that learned potentials proposed, and r²SCAN+rVV10, optB88-vdW and RPBE are single points on those structures. optB88-vdW is close kin to rev-vdW-DF2, so their agreement shows little, and RPBE has no dispersion, so it binds large fragments too weakly. A star marks what is adsorbed. Each fragment is alone in its cell on a clean face, where a film that grows is crowded and rough. Energies are electronic, with no zero-point energy unless they say so. Against 9 binding energies of H, O and small molecules on Ru, Rh and Ir, derived from measurements, the mean absolute error was 0.33 eV (29% of the mean size) in rev-vdW-DF2, 0.49 (43%) in r²SCAN+rVV10, 0.33 (29%) in optB88-vdW and 0.29 (25%) in RPBE. In rev-vdW-DF2, all of them were too strong. RPBE's error is mostly that of NH₃ and two alkanes, which it binds too weakly or not at all. In rev-vdW-DF2, 7 differences between them of over 0.2 eV (0.61 on average) were 25% off, and 100% had the right sign. So rev-vdW-DF2 missed our pass mark (0.2 eV and 25%, with differences under 50% off and 85% right in sign). Trends between faces are barely tested. No measured case had a halogen, a precursor or a large ligand, or was on Mo or a compound. In all 26 whole reactions that were checked against tabulated enthalpies (of metal halides, carbonyls and RuO₄), all four methods put the way from the gaseous precursor to the film too far uphill, by a mean 1.6 to 1.9 eV a molecule (47% to 57% of the mean size). Their spread doesn't show this error, and how it's shared among the steps is unknown."], "members": [{"member": "Rh(111)", "rev-vdW-DF2": -0.88, "r²SCAN+rVV10": -0.87, "optB88-vdW": -0.89, "RPBE": -0.88}, {"member": "RhAl(110)", "note": "RhHF5* moves an atom of the slab by 1.02 Å, so it doesn't simply lie on the face as that was cut.", "rev-vdW-DF2": -1.68, "r²SCAN+rVV10": -2.04, "optB88-vdW": -1.69, "RPBE": -1.77}], "agreement": {"margin": 0.05, "all methods but RPBE": {"on_each_member's_sign": {"agree": 2, "disagree": 0}, "on_each_pair's_order": {"agree": 1, "disagree": 0}}, "all methods": {"on_each_member's_sign": {"agree": 2, "disagree": 0}, "on_each_pair's_order": {"agree": 1, "disagree": 0}}, "r²SCAN+rVV10 against rev-vdW-DF2": {"on_each_member's_sign": {"agree": 2, "disagree": 0}, "on_each_pair's_order": {"agree": 1, "disagree": 0}, "mean_difference": -0.175, "mean_absolute_difference_as_percent_of_the_mean_size": 14.5, "mean_absolute_difference_in_changes_between_members_as_percent_of_their_mean_size": 46.3}, "optB88-vdW against rev-vdW-DF2": {"on_each_member's_sign": {"agree": 2, "disagree": 0}, "on_each_pair's_order": {"agree": 1, "disagree": 0}, "mean_difference": -0.01, "mean_absolute_difference_as_percent_of_the_mean_size": 0.8, "mean_absolute_difference_in_changes_between_members_as_percent_of_their_mean_size": 0.0}, "RPBE against rev-vdW-DF2": {"on_each_member's_sign": {"agree": 2, "disagree": 0}, "on_each_pair's_order": {"agree": 1, "disagree": 0}, "mean_difference": -0.045, "mean_absolute_difference_as_percent_of_the_mean_size": 3.5, "mean_absolute_difference_in_changes_between_members_as_percent_of_their_mean_size": 11.3}}}, {"quantity": "the barrier, as the rise from the reactants to the highest of them, the top and the products, in eV", "methods_and_checks": ["Plane-wave PAW DFT. rev-vdW-DF2 made the structures and vibrations, from starts that learned potentials proposed, and r²SCAN+rVV10, optB88-vdW and RPBE are single points on those structures. optB88-vdW is close kin to rev-vdW-DF2, so their agreement shows little, and RPBE has no dispersion, so it binds large fragments too weakly. A star marks what is adsorbed. Each fragment is alone in its cell on a clean face, where a film that grows is crowded and rough. Energies are electronic, with no zero-point energy unless they say so. Against 15 barriers of small molecules on Ru, Rh, Ir and NiAl, derived from measurements (three are those of functionals that match molecular beams, one of them RPBE), the mean absolute error was 0.41 eV (46% of the mean size) in rev-vdW-DF2, 0.50 (55%) in r²SCAN+rVV10, 0.35 (39%) in optB88-vdW and 0.16 (18%) in RPBE. On average rev-vdW-DF2 put the 7 from the gas 0.56 eV (77%) too low, the 5 splittings on the surface 0.29 eV (31%) too low and the 3 recombinations 0.28 eV (22%) too high. In rev-vdW-DF2, 29 differences between them of over 0.2 eV (0.87 on average) were 58% off, and 86% had the right sign. So rev-vdW-DF2 missed our pass mark (0.2 eV and 25%, with differences under 50% off and 85% right in sign). RPBE met it. Trends between faces are barely tested. No measured case had a halogen, a precursor or a large ligand, or was on Mo or a silicide. In all 26 whole reactions that were checked against tabulated enthalpies (of metal halides, carbonyls and RuO₄), all four methods put the way from the gaseous precursor to the film too far uphill, by a mean 1.6 to 1.9 eV a molecule (47% to 57% of the mean size). Their spread doesn't show this error, and how it's shared among the steps is unknown."]}]}